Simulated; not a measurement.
{"formula": "Mg4FeO5", "space_group": "P-1", "property": "orbital make-up of the electronic states", "method": {"name": "r²SCAN+U (U = 2.5 eV on Fe), with Löwdin's projections of the states", "program": "our DFT code", "known_error": "In our tests on eleven compounds of Cr to Ni, VASP's U, which acts on other orbitals than our DFT code's, gave the d states 1 to 9 points more of the valence edge, in one made the lowest empty state another band's, and moved the d states' centre up by up to 0.4 eV and the anion's p down by up to 0.6 in the five where those were compared, while another choice of orbitals often changes a share by 10 to 60% of itself."}, "notes": ["Our DFT code projects the states on free atoms' orbitals, made orthogonal by Löwdin's method, and our own script averages over energy, so counts and shares are approximate.", "A shell's centre is the mean energy of the middle 80% of its filled states, over all its element's atoms, and its marks are the means around their 10% and 90% points. Its count includes its share of the bonds, so a formally empty shell has one too.", "What a shell has below the lowest energy that is counted, as in the 2s bands of N, O and F, is left out, so its count can be short.", "Energies are from the valence-band top, and states are counted down to −12 eV. A shell may have gaps between its marks, so its centre is a mean and needn't be a level. Weight in a distant band can pull a mark far out, and the centre too.", "The U lowers the filled states of the shell that it acts on and raises the empty ones, so these figures depend on its size.", "The shares of the highest filled and the lowest empty state are means over any states that are degenerate with them. Those within 0.3 eV can differ, since a flatter band nearby can outweigh that state.", "The rest of the states lies in shells that aren't named, such as most elements' outer s, or in no orbital, as between the atoms. Most metals' empty p shells aren't projected on, so their neighbours' counts and shares take in part of that weight.", "The remaining notes are on the crystal's structure and ground state.", "The crystal's structure is within 0.1 Å of space group Immm.", "In our tests on oxides, the gap in r²SCAN with a U missed measured ones by 0.5 eV on average, and was about as often too wide as too narrow.", "r²SCAN+U can choose the wrong magnetic order, or give one to a crystal that really has none.", "With a U, an order of the d orbitals can distort a crystal far more than it really does."], "caution": "The crystal's structure or ground state is in some doubt; see the notes after the results.", "structure": {"cell": {"a": 2.99, "b": 4.23, "c": 7.914, "alpha": 105.17, "beta": 100.26, "gamma": 90.26}, "sites": [["Mg", "2i", 0.2042, 0.2018, 0.4023], ["Mg", "2i", 0.3981, 0.3965, 0.7982], ["Fe", "1a", 0, 0, 0], ["O", "1c", 0, 0.5, 0], ["O", "2i", 0.2015, 0.7006, 0.3992], ["O", "2i", 0.3845, 0.8921, 0.7909]], "relaxed_in": "r²SCAN+U (U = 2.5 eV on Fe)", "starting_structure": "a calculated one from the Materials Project"}, "values": {"filled_shells": {"Fe 3d": {"electrons_per_atom": 6.2, "centre_eV": -3.52, "lower_mark_eV": -6.3, "upper_mark_eV": -0.4}, "O 2p": {"electrons_per_atom": 5.5, "centre_eV": -4.04, "lower_mark_eV": -6.1, "upper_mark_eV": -2.4}}, "shares_within_0.3_eV_of_the_valence_band_top_percent": {"Fe 3d": 87, "O 2p": 12, "the rest": 1}, "shares_within_0.3_eV_of_the_conduction_band_bottom_percent": {"Fe 3d": 91, "O 2p": 5, "the rest": 4}, "shares_of_the_highest_filled_state_percent": {"Fe 3d": 88, "O 2p": 11, "the rest": 1}, "shares_of_the_lowest_empty_state_percent": {"Fe 3d": 91, "O 2p": 5, "the rest": 4}}, "ground_state": {"method": "r²SCAN+U", "program": "our DFT code", "energy_above_hull_meV_per_atom": 11, "magnetic_order": "antiferromagnetic"}, "notes_on_the_results": {"notes": ["The remaining notes are on the crystal's structure and ground state.", "The crystal's relaxation began in space group Immm with 10 atoms in the primitive cell, and didn't keep that symmetry.", "The lowest calculated mixture of competing phases rests on the fitted energy of Fe, with which that metal's compounds are usually off by 0.1 eV for each of its atoms, and seldom by over 0.3. Alloys and other metal-rich compounds of Fe are left out in r²SCAN+U, and one of them might lower the mixture.", "The electrons with a U may settle in several states, and this is the lowest that a search found in this cell."]}, "run_times": {"this_property": ["Our DFT code, r²SCAN+U single point with density of states (20 atoms, 108 k-points, 1,064-point k-mesh for the density of states, spin-polarised): 63 s on 16 vCPUs (AMD EPYC)."]}}